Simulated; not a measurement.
{"what": "The passage of one Cu atom through graphene with a divacancy whose 4 rim atoms are replaced by N and O in turn.", "series": ["Metals through graphene with a divacancy whose 4 rim atoms are replaced by N and O in turn (the metal changes)", "Cu through openings in graphene (the opening changes)"], "method": "Plane-wave PAW DFT in our DFT code, with a smooth cutoff about 540 eV, Gaussian smearing of 0.05 eV, a dipole correction and a search for lower electronic states at each minimum and top. Structures, and every value that names no other method, are from r²SCAN+rVV10 on a shifted 2×2 k-mesh, at its own lattice constant. The values of HSE06+rVV10, rev-vdW-DF2, RPBE are single points at those structures, and not their own minima or saddles. HSE06's rVV10 has our DFT code's own fitted damping. RPBE has no dispersion. Each value under energies includes the change that r²SCAN+rVV10 gave on a shifted 4×4 k-mesh. The periodic cell is neutral, with one guest, and the sheet free-standing, with no substrate, metal film or field. Energies are static, with no zero-point or thermal terms, and with collinear spin and no spin–orbit coupling.", "search": "The learned potential PET-MAD-S 1.6 proposed the structures: it dropped the atom on up to ten spots of each face (or of one, where they're alike) and put it at 16 random places in the sheet, all within 2.5 Å of the defect's middle, and relaxed 1 way through, of which 1 had its minima relaxed in DFT. The minima and tops given here were then relaxed in r²SCAN+rVV10, with every atom free and the cell fixed, the tops by a climbing elastic band. The atom was also dropped into the widest channel in r²SCAN+rVV10 itself. The path is the lowest over all those hops, which may be joined through copies by symmetry. Hops that looked far lower than the highest weren't climbed. No path was tried on which the atom stays behind in place of one of the sheet's, so a lower route may exist.", "lab_check": "The barriers are unchecked, as we found no measured one for a metal's passage through a known opening. Against related measurements, mostly on supported sheets or bulk crystals, r²SCAN+rVV10 missed two of our marks. Taking a top under the free atom's energy plus 0.3 eV as passable, it gave 4 of 5 reported outcomes (3 of them inferred with DFT's help), but not the only one that was blocked, Au at bilayer silica. For K on graphene it gave a binding 46% (0.46 eV) stronger, and a height just over 7% lower, than those on graphite, against marks of 25% and 7%. It met our marks on 6 bond lengths in graphene's holes (1.2% off on average; 4 are EXAFS fits of N-doped carbon powders) and on adatoms' sites and magnetism (5 of 6 right, but not Co's site).", "known_errors": "The search can miss a lower path or minimum. A second one, with other random starts and twice the effort, moved 5 of 58 random cases' barriers by over 0.1 eV: one down by 0.4 eV (53%), and four up by 8 to 14%. Another learned potential led DFT to a barrier over 0.1 eV lower in 2 of 27 (by 4 to 5%), and to such a deeper minimum in 1 of 28 (by 7% of its binding). Cells about twice as large moved 10 barriers by 0.05 eV on average (1.5% of their mean, but 45% of the smallest), and their binding energies by up to 7%, though the cases that depend most on the k-mesh weren't among them. In 4 cases VASP, on the same structures, differed by up to 0.02 eV in the barrier (at most 8%) and up to 0.13 eV in the binding energy (29% of that one).", "definitions": "A minimum counts if the guest has pulled none of the sheet's atoms from its place and lies within 3.3 Å of the defect's axis, or else only where no other was found. A landing is the lowest such one that an atom dropped from that side relaxed into, which can lie within the sheet, or at which the proposed paths stopped at over 0.5 Å from the middle on that side, if the way from there has the same top. A barrier is the path's top over that landing, so it leaves out the energy to get away again afterwards. The binding energy is the free atom's and the empty sheet's, less that of the deepest minimum that counts, which needn't lie on the path. A height is over the sheet's middle plane, as that lies about the atom. The solid metal is fcc Cu.", "empty_sheet": {"cell": "C66O2N2", "unstrained_lattice_constant_A": 2.455, "faces_are_alike": true, "widest_straight_channel_radius_to_the_nuclei_A": 1.89, "buckling_A": 0.01, "cell_moment_muB": {"r²SCAN+rVV10": 0.0, "HSE06+rVV10": 0.0, "rev-vdW-DF2": 0.0, "RPBE": 0.0}, "work_function_of_the_upper_face_eV": 4.34, "about": "This is the lowest form that was found from starts near the plain cut. One whose atoms have hopped to other sites could be lower.", "largest_move_as_the_opening_relaxed_A": 0.11}, "free_atom_moment_muB": {"r²SCAN+rVV10": 1.0, "HSE06+rVV10": 1.0, "rev-vdW-DF2": 1.0, "RPBE": 1.0}, "outcome": "In r²SCAN+rVV10 the opening holds the atom 2.4 eV more tightly than the perfect sheet does, so getting away costs more than passing.", "energies": {"barrier_from_above_eV": {"r²SCAN+rVV10": 0.04, "HSE06+rVV10": 0.07, "rev-vdW-DF2": 0.04, "RPBE": 0.06}, "binding_energy_eV": {"r²SCAN+rVV10": 3.02, "HSE06+rVV10": 2.55, "rev-vdW-DF2": 2.49, "RPBE": 1.58}, "top_over_the_free_atom_eV": {"r²SCAN+rVV10": -2.98, "HSE06+rVV10": -2.48, "rev-vdW-DF2": -2.45, "RPBE": -1.52}, "deepest_minimum_over_the_solid_metal_eV": {"r²SCAN+rVV10": 1.12}, "top_over_the_solid_metal_eV": {"r²SCAN+rVV10": 1.16}, "deepest_minimum_over_an_adatom_on_the_perfect_sheet_eV": {"r²SCAN+rVV10": -2.39, "HSE06+rVV10": -2.3, "rev-vdW-DF2": -2.11, "RPBE": -1.68}, "top_over_an_adatom_on_the_perfect_sheet_eV": {"r²SCAN+rVV10": -2.35, "HSE06+rVV10": -2.23, "rev-vdW-DF2": -2.06, "RPBE": -1.62}}, "agreement": {"barrier_from_above": "The 4 functionals span 0.03 eV, and agree on the sign.", "binding_energy": "The 4 functionals span 1.44 eV (48% of r²SCAN+rVV10's value), and agree on the sign.", "top_over_the_free_atom": "The 4 functionals span 1.46 eV (49% of r²SCAN+rVV10's value), and agree on the sign."}, "landing_from_above": {"height_A": 0.46, "nearest_neighbours_A": {"N": [1.9, 1.9], "O": [2.08, 2.08]}, "guest_hirshfeld_moment_muB": 0.0, "guest_bader_charge_e": 0.76, "largest_move_of_a_sheet_atom_A": 0.16, "cell_moment_muB": {"r²SCAN+rVV10": 0.0, "HSE06+rVV10": 0.0, "rev-vdW-DF2": 0.0, "RPBE": 0.0}, "work_function_of_the_upper_face_eV": 3.78}, "top_of_the_path": {"height_A": -0.0, "nearest_neighbours_A": {"N": [1.88, 1.88], "O": [2.05, 2.05]}, "guest_hirshfeld_moment_muB": 0.0, "guest_bader_charge_e": 0.79, "largest_move_of_a_sheet_atom_A": 0.4, "cell_moment_muB": {"r²SCAN+rVV10": 0.0, "HSE06+rVV10": 0.0, "rev-vdW-DF2": 0.0, "RPBE": 0.0}, "work_function_of_the_upper_face_eV": 3.79, "energy_of_bending_the_sheet_alone_eV": 0.47}, "path": {"about": "From above to below, in r²SCAN+rVV10, without the finer mesh. Energies count from the landing from above, and the images' include the smearing's entropy.", "steps": [{"minimum_eV": 0.0, "height_A": 0.46, "nearest_neighbours_A": {"N": [1.9, 1.9], "O": [2.08, 2.08]}}, {"hop": "climbed", "top_eV": 0.04, "images_height_A": [0.46, 0.41, -0.0, -0.41, -0.46], "images_eV": [0.0, 0.02, 0.04, 0.02, 0.0], "images_cell_moment_muB": [0, 0, 0, 0, 0]}, {"minimum_eV": 0.0, "height_A": -0.46, "nearest_neighbours_A": {"N": [1.9, 1.9], "O": [2.08, 2.08]}}], "crosses_this_far_from_the_axis_A": 0.0}, "structures": {"about": "Cartesian positions in Å, from r²SCAN+rVV10, of the guest and of 24 of the sheet's atoms about its way.", "cell": [[14.728, 0.0, 0.0], [-7.364, 12.755, 0.0], [0.0, 0.0, 14.0]], "empty": ["C -1.78 2.49 0.00", "O -0.57 1.84 0.00", "C -1.82 3.90 0.00", "C 1.82 -3.90 0.00", "O 0.57 -1.84 0.00", "C 1.78 -2.49 0.00", "N 1.84 0.41 0.00", "C 2.99 -0.27 0.00", "C 0.62 2.51 0.00", "C 1.84 1.75 0.00", "C 0.63 3.90 0.00", "C 2.97 -1.73 0.00", "C 4.28 0.38 0.00", "C 3.06 2.50 0.00", "C 4.29 1.79 0.00", "C -4.28 -0.38 0.00", "C -4.29 -1.79 0.00", "C -3.06 -2.50 0.00", "C -2.99 0.27 0.00", "N -1.84 -0.41 0.00", "C -2.97 1.73 0.00", "C -0.63 -3.90 0.00", "C -1.84 -1.75 0.00", "C -0.62 -2.51 0.00"], "landing_from_above": ["Cu 0.00 0.00 0.46", "C -1.80 2.53 -0.04", "O -0.57 1.91 -0.14", "C -1.82 3.92 -0.03", "C 1.82 -3.92 -0.02", "O 0.57 -1.91 -0.12", "C 1.80 -2.53 -0.03", "N 1.82 0.44 0.13", "C 2.98 -0.28 0.08", "C 0.64 2.57 -0.07", "C 1.84 1.81 0.02", "C 0.63 3.95 -0.07", "C 2.97 -1.73 0.04", "C 4.25 0.37 0.05", "C 3.07 2.52 0.00", "C 4.29 1.79 0.03", "C -4.25 -0.37 0.05", "C -4.29 -1.79 0.04", "C -3.07 -2.51 0.01", "C -2.98 0.28 0.08", "N -1.82 -0.44 0.14", "C -2.97 1.73 0.03", "C -0.63 -3.95 -0.06", "C -1.84 -1.81 0.03", "C -0.64 -2.57 -0.05"], "top_of_the_path": ["Cu 0.00 0.00 0.00", "C -1.80 2.53 -0.19", "O -0.57 1.93 -0.38", "C -1.82 3.93 -0.13", "C 1.82 -3.93 0.13", "O 0.57 -1.93 0.38", "C 1.80 -2.53 0.19", "N 1.82 0.44 -0.07", "C 2.98 -0.28 0.00", "C 0.65 2.58 -0.24", "C 1.84 1.81 -0.15", "C 0.63 3.96 -0.18", "C 2.96 -1.73 0.09", "C 4.26 0.37 -0.04", "C 3.07 2.52 -0.11", "C 4.29 1.79 -0.07", "C -4.26 -0.37 0.04", "C -4.29 -1.79 0.07", "C -3.07 -2.52 0.11", "C -2.98 0.28 0.00", "N -1.82 -0.45 0.06", "C -2.96 1.73 -0.09", "C -0.63 -3.96 0.18", "C -1.84 -1.81 0.15", "C -0.65 -2.58 0.24"]}, "run_times": ["relaxation with r²SCAN+rVV10 in our DFT code (2 atoms): 4 s on 8 vCPUs (AMD EPYC).", "starting structures, relaxed by the learned potential PET-MAD-S 1.6 (70 atoms): 54 s on 4 vCPUs (AMD EPYC).", "r²SCAN+rVV10 relaxations in our DFT code, with searches for lower electronic states, 7 runs (70 to 71 atoms): 112 to 212 s each on 16 vCPUs (AMD EPYC).", "a search for resting places and paths, by the learned potential PET-MAD-S 1.6 (71 atoms): 149 s on 8 vCPUs (AMD EPYC).", "r²SCAN+rVV10 climbing elastic band in our DFT code, with a search for lower electronic states at its top (71 atoms): 311 s on 16 vCPUs (AMD EPYC).", "single points in our DFT code, with searches for lower electronic states, by r²SCAN+rVV10, rev-vdW-DF2, RPBE, 4 runs (1 to 71 atoms): 39 to 417 s each on 16 vCPUs (AMD EPYC).", "HSE06+rVV10 single point in our DFT code, started from r²SCAN+rVV10's, with searches for lower electronic states, 4 runs (1 to 71 atoms): 24 to 43 s each on one H200.", "single points in our DFT code, with searches for lower electronic states, by r²SCAN+rVV10 (70 atoms): 106 s on 16 vCPUs (AMD EPYC).", "r²SCAN+rVV10 relaxation of the solid metal in our DFT code (1 atoms): 9 s on 8 vCPUs (AMD EPYC)."]}